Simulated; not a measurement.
{"formula": "SiC", "crystal": "3C-SiC", "space_group": "F-43m", "property": "how much a point defect lowers the lattice thermal conductivity", "of": {"defect": "Cr between the atoms", "charge": 1, "unpaired_electrons": 5, "masses_amu": {"Cr": 52.0}, "1e20_per_cm3_as_percent_of_the_atoms": 0.1}, "series": ["Defects between the atoms in 3C-SiC, at a charge of +1, as scatterers of heat", "Cr between the atoms in 3C-SiC, at each charge, as a scatterer of heat", "Cr between the atoms in different crystals, at a charge of +1, as a scatterer of heat"], "method": {"programs": "VASP 6.6.1 for the forces, phono3py 4.13 for three-phonon scattering and the Boltzmann equation, FourPhonon 1.3 for four-phonon scattering, and our own scripts for the sum over the three lowest branches, isotope scattering (by Tamura's formula), relaxations, force constants and T-matrix", "steps": ["The defect's spin and starting structure were taken from a separate search of ours in VASP, among several structures.", "It was relaxed in r²SCAN in supercells of 64 and 216 sites, and from r²SCAN's structure in HSE06 and in PBEsol in 64, each at that method's own lattice constants, in a uniform background charge, with its spin held. Since one k-point can distort a defect in the small supercell, r²SCAN relaxed it there with 4 symmetric ones, and the force that one alone then leaves was taken out of the other two methods' relaxations. Its distances and stretching constants are given for the large supercell in r²SCAN, and for the small one in the other two. ", "In each of those, force constants were calculated for the guest and its first neighbours, and for any far-moved or spin-bearing atoms and their neighbours, by moves of ±0.02 Å, with symmetry used for equivalent atoms. HSE06 and PBEsol take the change from the small supercell to the large one from r²SCAN. Further out, to about 8 Å, the change in the force constants comes from the defect's strain and the pure crystal's third-order constants.", "Each phonon's rate of scattering is the T-matrix's, which holds to all orders for one defect in an endless crystal (after Mingo and others, 2010). It's averaged over the defect's orientations, multiplied by the concentration, and added to the phonon's other rates. A rate that is given for a frequency is a weighted mean over the phonons within about 12% of it, each scaled to it as the fourth power (or within about 20% and as the square, for the pure crystal's). So near a sharp resonance it can be far from the rate at that very frequency. Mass and bonds interfere, so their separate parts don't add up to the whole. A resonance here is a frequency at which one scattering channel's phase shift rises through an odd multiple of π/2, where that channel scatters as strongly as it can. It may be sharp or very broad, and is counted only if the shift goes on by at least 0.1π before it falls back. The shifts are found with the crystal's spectrum smoothed over about 0.2% of its highest frequency, so a resonance that needs a sharper feature of that spectrum, such as a flat band's edge, isn't counted. In 200 tests on coarser grids of frequencies and wavevectors, 96% gave the same result within 3%. In the others the lowest resonance moved by up to 60%, or was found on only one grid.", "The pure crystal was relaxed in each method, at 0 K and with no thermal expansion. HSE06's was relaxed in r²SCAN with the hybrid's change in the forces and stress added, as found in a supercell of 64 atoms.", "Its harmonic force constants come from moving each atom by ±0.02 Å, in r²SCAN in a supercell of 216 atoms. HSE06's and PBEsol's are those, plus the method's own difference from r²SCAN in 64 atoms. Each supercell has one k-point, away from Γ, and a cutoff of 420 eV. The dipoles' long-range part has VASP's Born charges in PBEsol, and the electronic permittivity in r²SCAN from our DFT code. It's multiplied by 1.02 in HSE06 and 0.92 in PBEsol, as fitted to their distant force constants.", "Its third- and fourth-order constants were fitted to the forces in small, randomly shaken supercells, in r²SCAN and in PBEsol. HSE06 has no fit of its own. It takes r²SCAN's, with the third order multiplied by 1.02, the ratio of the two methods' cubic forces in one shaken supercell.", "The conductivity is the lattice's alone, with three-phonon, four-phonon and natural isotope scattering, and is a mean over directions unless one is named. Relaxation times were summed over a mesh of 29,791 wavevectors, except in the three lowest branches, which our own script summed over 6,000 distinct ones that crowd towards Γ. There the three- and four-phonon rates are interpolated, with the three-phonon ones near Γ calculated on meshes two and four times as fine. For longer waves than were calculated, both are taken to fall as the square of the frequency. What the full solution of the Boltzmann equation adds to the relaxation times' result was taken from a mesh of 9,261 wavevectors, and the tunnelling between branches was added."], "known_error": "This method missed our pass mark against measurements at 300 K. For 11 impurities that give few free carriers, r²SCAN's added thermal resistivity is typically off by a factor of 1.6, either way, where the mark was 1.5. The worst three are off by 2.5 to 3, and the conductivity itself typically by 22%. Of 21 pairs of their samples that differ clearly, 15 are in the right order. A twelfth impurity gave no result. No interstitial is in that check. It's much worse for dopants that give free carriers. For five in Si, 3C-SiC and GaN, the measured added resistivity is typically four times r²SCAN's, and can be far more, probably because the carriers' own scattering is left out. So these values aren't those of a crystal with that many free carriers. The change in the force constants is cut off beyond the nearest atoms, in every method alike. Against r²SCAN's own forces for a frozen sound wave, on ten dopants, that put the bonds' part of the scattering off by about 10% in the middle of the acoustic band, and by a typical factor of 1.5 (2.7 at worst) at the lowest frequencies tested, either way. Against published calculations of 12 defects, r²SCAN's added resistivity is within 40% for nine. For three shallow dopants it's about two to four times smaller than theirs, which we haven't explained."}, "results": {"r²SCAN": {"mean_conductivity_at_300_K_without_free_carriers_W_per_m_K": {"pure": 477, "1e17 per cm³": 475, "1e18 per cm³": 462, "1e19 per cm³": 375, "1e20 per cm³": 197, "1e21 per cm³": 70.7}, "defects_per_cm3_that_lower_it_by": {"a tenth": 3.6e+18, "half": 5.8e+19}, "with_1e20_defects_per_cm3": {"fall_at_300_K_percent": 59, "added_thermal_resistivity_at_300_K_m_K_per_kW": 3.0, "conductivity_at_300_K_with_part_of_the_scattering_W_per_m_K": {"the change of the bonds alone, as if the guest had no mass": 280}, "other_conductivities_W_per_m_K": {"at 200 K": {"pure": 921, "with_defects": 293}, "at 400 K": {"pure": 317, "with_defects": 154}, "at 600 K": {"pure": 190, "with_defects": 110}, "with boundaries that limit free paths to 20 nm, at 300 K": {"pure": 37.9, "with_defects": 27.0}, "with boundaries that limit free paths to 100 nm, at 300 K": {"pure": 115, "with_defects": 55.2}, "with boundaries that limit free paths to 1000 nm, at 300 K": {"pure": 282, "with_defects": 96.3}}, "below_which_half_of_the_heat_is_carried_by_relaxation_times_at_300_K": {"frequency_THz": {"pure": 5.7}, "free_path_nm": {"pure": 470}}, "mean_scattering_rates_of_phonons_at_300_K_per_ns": {"2 THz": {"by_the_defects": 0.39, "by_their_bonds_alone": 0.11, "in_the_pure_crystal": 1.9}, "3 THz": {"by_the_defects": 2.6, "by_their_bonds_alone": 0.63, "in_the_pure_crystal": 9.2}, "4 THz": {"by_the_defects": 12, "by_their_bonds_alone": 2.3, "in_the_pure_crystal": 8.1}, "6 THz": {"by_the_defects": 210, "by_their_bonds_alone": 15, "in_the_pure_crystal": 25}, "8 THz": {"by_the_defects": 160, "by_their_bonds_alone": 75, "in_the_pure_crystal": 28}, "12 THz": {"by_the_defects": 120, "by_their_bonds_alone": 140, "in_the_pure_crystal": 100}}}, "lowest_resonance": {"frequency_THz": 6.8}, "the_guest's_neighbours": [{"to": "4 C", "distance_Å": 1.98, "stretching_constant_eV_per_Å2": 13.0}, {"to": "6 Si", "distance_Å": 2.33, "stretching_constant_eV_per_Å2": 7.5}], "principal_stiffnesses_against_moving_that_atom_alone_eV_per_Å2": {"Cr": [25.2, 25.2, 25.2]}}, "HSE06": {"mean_conductivity_at_300_K_without_free_carriers_W_per_m_K": {"pure": 517, "1e17 per cm³": 515, "1e18 per cm³": 500, "1e19 per cm³": 401, "1e20 per cm³": 206, "1e21 per cm³": 73.6}, "defects_per_cm3_that_lower_it_by": {"a tenth": 3.4e+18, "half": 5.3e+19}, "with_1e20_defects_per_cm3": {"fall_at_300_K_percent": 60, "added_thermal_resistivity_at_300_K_m_K_per_kW": 2.9, "conductivity_at_300_K_with_part_of_the_scattering_W_per_m_K": {"the change of the bonds alone, as if the guest had no mass": 299}, "other_conductivities_W_per_m_K": {"at 200 K": {"pure": 986, "with_defects": 304}, "at 400 K": {"pure": 344, "with_defects": 161}, "at 600 K": {"pure": 207, "with_defects": 116}, "with boundaries that limit free paths to 20 nm, at 300 K": {"pure": 39.1, "with_defects": 27.7}, "with boundaries that limit free paths to 100 nm, at 300 K": {"pure": 121, "with_defects": 57.1}, "with boundaries that limit free paths to 1000 nm, at 300 K": {"pure": 305, "with_defects": 101}}, "below_which_half_of_the_heat_is_carried_by_relaxation_times_at_300_K": {"frequency_THz": {"pure": 5.8}, "free_path_nm": {"pure": 510}}, "mean_scattering_rates_of_phonons_at_300_K_per_ns": {"2 THz": {"by_the_defects": 0.37, "by_their_bonds_alone": 0.1, "in_the_pure_crystal": 1.9}, "3 THz": {"by_the_defects": 2.5, "by_their_bonds_alone": 0.58, "in_the_pure_crystal": 8.5}, "4 THz": {"by_the_defects": 12, "by_their_bonds_alone": 2.1, "in_the_pure_crystal": 7.4}, "6 THz": {"by_the_defects": 190, "by_their_bonds_alone": 14, "in_the_pure_crystal": 22}, "8 THz": {"by_the_defects": 160, "by_their_bonds_alone": 74, "in_the_pure_crystal": 28}, "12 THz": {"by_the_defects": 140, "by_their_bonds_alone": 140, "in_the_pure_crystal": 91}}}, "lowest_resonance": {"frequency_THz": 6.9}, "the_guest's_neighbours": [{"to": "4 C", "distance_Å": 1.97, "stretching_constant_eV_per_Å2": 13.6}, {"to": "6 Si", "distance_Å": 2.32, "stretching_constant_eV_per_Å2": 7.9}], "principal_stiffnesses_against_moving_that_atom_alone_eV_per_Å2": {"Cr": [26.1, 26.1, 26.1]}}, "PBEsol": {"mean_conductivity_at_300_K_without_free_carriers_W_per_m_K": {"pure": 463, "1e17 per cm³": 461, "1e18 per cm³": 449, "1e19 per cm³": 368, "1e20 per cm³": 190, "1e21 per cm³": 68.4}, "defects_per_cm3_that_lower_it_by": {"a tenth": 3.9e+18, "half": 5.8e+19}, "with_1e20_defects_per_cm3": {"fall_at_300_K_percent": 59, "added_thermal_resistivity_at_300_K_m_K_per_kW": 3.1, "conductivity_at_300_K_with_part_of_the_scattering_W_per_m_K": {"the change of the bonds alone, as if the guest had no mass": 275}, "other_conductivities_W_per_m_K": {"at 200 K": {"pure": 892, "with_defects": 285}, "at 400 K": {"pure": 306, "with_defects": 147}, "at 600 K": {"pure": 182, "with_defects": 105}, "with boundaries that limit free paths to 20 nm, at 300 K": {"pure": 37.5, "with_defects": 26.7}, "with boundaries that limit free paths to 100 nm, at 300 K": {"pure": 113, "with_defects": 54.9}, "with boundaries that limit free paths to 1000 nm, at 300 K": {"pure": 279, "with_defects": 97.5}}, "below_which_half_of_the_heat_is_carried_by_relaxation_times_at_300_K": {"frequency_THz": {"pure": 5.5}, "free_path_nm": {"pure": 510}}, "mean_scattering_rates_of_phonons_at_300_K_per_ns": {"2 THz": {"by_the_defects": 0.43, "by_their_bonds_alone": 0.12, "in_the_pure_crystal": 2.6}, "3 THz": {"by_the_defects": 2.8, "by_their_bonds_alone": 0.68, "in_the_pure_crystal": 8.7}, "4 THz": {"by_the_defects": 12, "by_their_bonds_alone": 2.4, "in_the_pure_crystal": 7.2}, "6 THz": {"by_the_defects": 160, "by_their_bonds_alone": 15, "in_the_pure_crystal": 25}, "8 THz": {"by_the_defects": 160, "by_their_bonds_alone": 86, "in_the_pure_crystal": 32}, "12 THz": {"by_the_defects": 120, "by_their_bonds_alone": 150, "in_the_pure_crystal": 100}}}, "lowest_resonance": {"frequency_THz": 7.1}, "the_guest's_neighbours": [{"to": "4 C", "distance_Å": 1.97, "stretching_constant_eV_per_Å2": 12.8}, {"to": "6 Si", "distance_Å": 2.32, "stretching_constant_eV_per_Å2": 7.7}], "principal_stiffnesses_against_moving_that_atom_alone_eV_per_Å2": {"Cr": [25.9, 25.9, 25.9]}}}, "agreement": "At 300 K, 1e20 of these defects per cm³ lower the mean conductivity by 59% in r²SCAN, 60% in HSE06 and 59% in PBEsol. So the methods agree closely on the added resistivity, whose largest value is 1.06 times the smallest. The lowest resonance is at 6.8 THz in r²SCAN, 6.9 THz in HSE06 and 7.1 THz in PBEsol.", "structure": {"host": {"cell_in_Å": {"r²SCAN": {"a": 4.354}, "HSE06": {"a": 4.344}, "PBEsol": {"a": 4.358}}, "sites_in_r²SCAN": [["Si", "4a", 0.0, 0.0, 0.0], ["C", "4c", 0.25, 0.25, 0.25]], "starting_structure": "a measured one from the Crystallography Open Database"}, "the_guest's_place_in_r²SCAN_as_fractions_of_the_cell": [0.0, 0.0, 0.5], "nearby_atoms_in_r²SCAN_in_Å_from_the_guest_with_x_along_a_and_y_in_the_plane_of_a_and_b": [["Cr", 0.0, 0.0, 0.0], ["C", -1.14, 1.14, 1.14], ["C", 1.14, -1.14, 1.14], ["C", -1.14, -1.14, -1.14], ["C", 1.15, 1.15, -1.15], ["Si", 0.0, 0.0, 2.33], ["Si", -2.33, 0.0, 0.0], ["Si", 0.0, 2.33, 0.0], ["Si", 0.0, -2.33, 0.0], ["Si", 2.33, 0.0, 0.0], ["Si", 0.0, 0.0, -2.33]]}, "notes": {"on all the methods": ["These values are for this defect alone, spread at random, with no clusters or precipitates. The higher concentrations may be far more than the crystal can dissolve.", "A charged defect comes with free carriers or with other defects that balance its charge, and their own scattering is left out, as is any heat that carriers conduct. For a shallow dopant, the free carriers can scatter more than the dopant does.", "The charge's pull on the ions is included only within the supercell. In 16 tests in r²SCAN, carrying it on to 11 Å by Coulomb's law typically raised the added resistivity by about 10% (from −4 to +21%), so it's probably a little low here, unless other charges screen that pull. The rates at the lowest frequencies typically rose by half, and at most nearly threefold, while some others fell. In 56 more tests it moved the lowest resonance by over 10% in about a tenth, and at most by a factor of two.", "Scattering by the defect's spin, or by its hopping between equivalent distortions, is left out.", "Spin–orbit coupling is left out.", "In r²SCAN, the added resistivity at 1e20 per cm³ changes by 5.4% without the finest mesh of wavevectors, by relaxation times.", "The pure crystal's own force constants and scattering rates were calculated once beforehand, in 93 core-hours, which the runs below leave out.", "VASP prints its BRMIX warning once in a charged cell's first, rough run, since that starts from neutral atoms' density. That one is harmless."]}, "run_times": ["r²SCAN relaxation in VASP, 2 runs (65 to 217 atoms): 387 to 2,201 s each on 32 vCPUs (AMD EPYC).", "r²SCAN relaxation in VASP (65 atoms): 121 s on 16 vCPUs (Intel Xeon).", "r²SCAN force constants in VASP (65 atoms): 902 s on 16 vCPUs (AMD EPYC).", "the change in the force constants, and the supercell's stability, 4 runs: 1 to 2 s each on 4 vCPUs (AMD EPYC).", "r²SCAN force constants in VASP, 3 runs (217 atoms): 1,898 to 3,047 s each on 32 vCPUs (Intel Xeon).", "the T-matrix, and the Boltzmann equation in phono3py, 3 runs: 281 to 402 s each on 16 vCPUs (AMD EPYC, Intel Xeon).", "the scattering's phase shifts, for any resonances, 3 runs: 67 to 83 s each on 16 vCPUs (AMD EPYC).", "HSE06 relaxation in VASP (65 atoms): 410 s on 16 vCPUs (AMD EPYC).", "HSE06 single point, with the orbitals' phases, in VASP (65 atoms): 187 s on 16 vCPUs (Intel Xeon).", "HSE06 force constants in VASP (65 atoms): 2,335 s on 16 vCPUs (AMD EPYC).", "PBEsol relaxation in VASP (65 atoms): 104 s on 16 vCPUs (Intel Xeon).", "PBEsol force constants in VASP (65 atoms): 520 s on 16 vCPUs (Intel Xeon)."]}